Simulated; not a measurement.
{"material": "amorphous BeZrO₃ on GaN", "family": "amorphous insulators on GaN and silicon carbide", "design": {"channel": "GaN", "host": "Zr", "guest": "Be", "share": 0.5, "nitrogen": 0}, "what": "one periodic stack of amorphous BeZrO₃ and GaN(0001), with two interfaces", "formula": "Be24Ga120Zr24H18N120O81", "method": "Quenched from the melt with the learned potential PET-MAD, and partly relaxed in r²SCAN with the channel's inner planes held. The barriers use this stack's line-up, HSE06 edges for the channel, and dielectric-dependent PBE0 edges for the vibrating glass. The channel is two mirrored halves, whose backs are capped with hydrogen and face each other across a gap.", "check_against_measurements": {"summary": "Barriers for holes were compared with 18 photoemission values from three groups, mostly of simple oxides on GaN. A change of insulator within one group's values was 0.63 eV off, against 1.03 eV for predicting no change, but among the metal oxides alone it was hardly better than predicting no change. Barriers for electrons failed the same check (1.6 eV off, no better than no change), and oxynitrides, the interface's own dipole and the other properties are unchecked.", "properties": {"barrier for holes": {"bar": "missed, with an error in a change of 0.63 eV, where 0.5 was allowed and predicting no change gives 1.03", "least_change_taken_as_resolved": "0.65 eV"}}, "failed": {"barrier for electrons": "an error in a change of 1.63 eV, against a bar of 0.50 and 1.60 for predicting no change"}}, "known_limit": "Against 12 measured cases on GaN and SiC, ten of this method's conduction edges were within about 0.8 eV, as often high as low. MgO's was about 3 eV too low, and that of an oxide of Al and Ti 1.5 eV too high. So a change in the barrier for electrons between insulators was no better than predicting none.", "caveats": ["By our own rule, a cell is partly crystallised if its cations' strongest Bragg peak is over half a perfect crystal's. Glassy ones have 0.15 to 0.4 of it, and some lie between.", "The hybrid's gaps of these glasses can miss those of real films by about 2 eV either way. Silica's is 9.9 eV against a measured 8.9 (Afanas'ev and Stesmans, 2000), and MgO's barriers on GaN are 2.3 eV for holes and 0.1 for electrons, against a measured 1.2 and 2.8 (Supardan and colleagues, 2019)."], "against_photoemission": "This very pair wasn't compared. In the check's ZrO₂ on GaN, the insulator's conduction edge over the channel's valence edge is 0.32 eV below one group's measured value, and the barrier for holes is 0.75 eV above one group's measured value. This design may miss by another amount.", "quench_ps": 13.8, "partly_crystallised": false, "strongest_bragg_peak_of_the_cations": 0.154, "barriers_ev": {"electrons": 1.646, "holes": 1.254}, "r2scan_gap_at_one_k_point_ev": 2.369, "largest_force_left_ev_angstrom": 0.073, "structure_from_learned_potential": {"lattice_angstrom": [[9.567, 5.524, 0.0], [-9.567, 5.524, 0.0], [0.0, 0.0, 43.977]], "sites_fractional": [["Ga", 0.0072, 0.5045, 0.6387], ["Ga", 0.1699, 0.8328, 0.6386], ["Ga", 0.0043, 0.0005, 0.6354], ["Ga", 0.1729, 0.3372, 0.6388], ["Ga", 0.3353, 0.6639, 0.6412], ["Ga", 0.3321, 0.1602, 0.637], ["Ga", 0.509, 0.5041, 0.6366], ["Ga", 0.6688, 0.8333, 0.6374], ["Ga", 0.5121, 0.0019, 0.6377], ["Ga", 0.6698, 0.3291, 0.639], ["Ga", 0.8383, 0.6668, 0.637], ["Ga", 0.8439, 0.1737, 0.6361], ["N", 0.1745, 0.6699, 0.6237], ["N", 0.3403, 0.9971, 0.6237], ["N", 0.172, 0.1708, 0.6228], ["N", 0.34, 0.5021, 0.624], ["N", 0.5, 0.8293, 0.624], ["N", 0.5022, 0.331, 0.6247], ["N", 0.6743, 0.6702, 0.6226], ["N", 0.8359, 0.0009, 0.6234], ["N", 0.6737, 0.1685, 0.6221], ["N", 0.8349, 0.497, 0.6242], ["N", 0.0039, 0.8326, 0.6223], ["N", 0.0103, 0.3412, 0.6228], ["Ga", 0.1683, 0.6673, 0.5795], ["Ga", 0.3341, 0.9988, 0.5792], ["Ga", 0.1678, 0.1682, 0.5786], ["Ga", 0.3337, 0.5007, 0.5795], ["Ga", 0.4989, 0.832, 0.5795], ["Ga", 0.5006, 0.3328, 0.5794], ["Ga", 0.6679, 0.6674, 0.5785], ["Ga", 0.8332, 1.0, 0.5788], ["Ga", 0.6672, 0.167, 0.5785], ["Ga", 0.8335, 0.499, 0.5795], ["Ga", 0.0006, 0.8328, 0.5785], ["Ga", 0.0018, 0.3351, 0.5788], ["N", 0.0, 0.5, 0.5644], ["N", 0.1667, 0.8333, 0.5644], ["N", 0.0, 0.0, 0.5644], ["N", 0.1667, 0.3333, 0.5644], ["N", 0.3333, 0.6667, 0.5644], ["N", 0.3333, 0.1667, 0.5644], ["N", 0.5, 0.5, 0.5644], ["N", 0.6667, 0.8333, 0.5644], ["N", 0.5, 0.0, 0.5644], ["N", 0.6667, 0.3333, 0.5644], ["N", 0.8333, 0.6667, 0.5644], ["N", 0.8333, 0.1667, 0.5644], ["Ga", 0.0, 0.5, 0.5199], ["Ga", 0.1667, 0.8333, 0.5199], ["Ga", 0.0, 0.0, 0.5199], ["Ga", 0.1667, 0.3333, 0.5199], ["Ga", 0.3333, 0.6667, 0.5199], ["Ga", 0.3333, 0.1667, 0.5199], ["Ga", 0.5, 0.5, 0.5199], ["Ga", 0.6667, 0.8333, 0.5199], ["Ga", 0.5, 0.0, 0.5199], ["Ga", 0.6667, 0.3333, 0.5199], ["Ga", 0.8333, 0.6667, 0.5199], ["Ga", 0.8333, 0.1667, 0.5199], ["N", 0.1667, 0.6667, 0.5053], ["N", 0.3333, 1.0, 0.5053], ["N", 0.1667, 0.1667, 0.5053], ["N", 0.3333, 0.5, 0.5053], ["N", 0.5, 0.8333, 0.5053], ["N", 0.5, 0.3333, 0.5053], ["N", 0.6667, 0.6667, 0.5053], ["N", 0.8333, 1.0, 0.5053], ["N", 0.6667, 0.1667, 0.5053], ["N", 0.8333, 0.5, 0.5053], ["N", 0.0, 0.8333, 0.5053], ["N", 1.0, 0.3333, 0.5053], ["Ga", 0.1667, 0.6667, 0.4608], ["Ga", 0.3333, 1.0, 0.4608], ["Ga", 0.1667, 0.1667, 0.4608], ["Ga", 0.3333, 0.5, 0.4608], ["Ga", 0.5, 0.8333, 0.4608], ["Ga", 0.5, 0.3333, 0.4608], ["Ga", 0.6667, 0.6667, 0.4608], ["Ga", 0.8333, 1.0, 0.4608], ["Ga", 0.6667, 0.1667, 0.4608], ["Ga", 0.8333, 0.5, 0.4608], ["Ga", 0.0, 0.8333, 0.4608], ["Ga", 1.0, 0.3333, 0.4608], ["N", 0.0, 0.5, 0.4463], ["N", 0.1667, 0.8333, 0.4463], ["N", 0.0, 0.0, 0.4463], ["N", 0.1667, 0.3333, 0.4463], ["N", 0.3333, 0.6667, 0.4463], ["N", 0.3333, 0.1667, 0.4463], ["N", 0.5, 0.5, 0.4463], ["N", 0.6667, 0.8333, 0.4463], ["N", 0.5, 0.0, 0.4463], ["N", 0.6667, 0.3333, 0.4463], ["N", 0.8333, 0.6667, 0.4463], ["N", 0.8333, 0.1667, 0.4463], ["Ga", 0.0, 0.5, 0.4018], ["Ga", 0.1667, 0.8333, 0.4018], ["Ga", 0.0, 0.0, 0.4018], ["Ga", 0.1667, 0.3333, 0.4018], ["Ga", 0.3333, 0.6667, 0.4018], ["Ga", 0.3333, 0.1667, 0.4018], ["Ga", 0.5, 0.5, 0.4018], ["Ga", 0.6667, 0.8333, 0.4018], ["Ga", 0.5, 0.0, 0.4018], ["Ga", 0.6667, 0.3333, 0.4018], ["Ga", 0.8333, 0.6667, 0.4018], ["Ga", 0.8333, 0.1667, 0.4018], ["N", 0.1667, 0.6667, 0.3872], ["N", 0.3333, 1.0, 0.3872], ["N", 0.1667, 0.1667, 0.3872], ["N", 0.3333, 0.5, 0.3872], ["N", 0.5, 0.8333, 0.3872], ["N", 0.5, 0.3333, 0.3872], ["N", 0.6667, 0.6667, 0.3872], ["N", 0.8333, 1.0, 0.3872], ["N", 0.6667, 0.1667, 0.3872], ["N", 0.8333, 0.5, 0.3872], ["N", 0.0, 0.8333, 0.3872], ["N", 1.0, 0.3333, 0.3872], ["H", 0.3333, 1.0, 0.364], ["H", 0.1667, 0.1667, 0.364], ["H", 0.3333, 0.5, 0.364], ["H", 0.5, 0.8333, 0.364], ["H", 0.6667, 0.6667, 0.364], ["H", 0.6667, 0.1667, 0.364], ["H", 0.8333, 0.5, 0.364], ["H", 0.0, 0.8333, 0.364], ["H", 1.0, 0.3333, 0.364], ["Ga", 0.994, 0.5, 0.0008], ["Ga", 0.1642, 0.8292, 0.0011], ["Ga", 0.999, 0.9948, 0.9994], ["Ga", 0.1634, 0.331, 0.9986], ["Ga", 0.333, 0.6665, 0.0006], ["Ga", 0.3305, 0.1581, 0.0001], ["Ga", 0.497, 0.4993, 0.9975], ["Ga", 0.6623, 0.8298, 0.0021], ["Ga", 0.4976, 0.9971, 0.0003], ["Ga", 0.6673, 0.331, 0.0007], ["Ga", 0.8313, 0.6663, 0.0007], ["Ga", 0.8356, 0.1642, 0.998], ["N", 0.1643, 0.6631, 0.0149], ["N", 0.3312, 0.9951, 0.0157], ["N", 0.1649, 0.1647, 0.0135], ["N", 0.3296, 0.4965, 0.0138], ["N", 0.4968, 0.8325, 0.0156], ["N", 0.4974, 0.3307, 0.0126], ["N", 0.6622, 0.6621, 0.0147], ["N", 0.8338, 0.9985, 0.0141], ["N", 0.6687, 0.1627, 0.014], ["N", 0.8285, 0.4982, 0.0154], ["N", 0.0002, 0.8322, 0.0156], ["N", 0.9978, 0.3325, 0.0135], ["Ga", 0.1666, 0.6664, 0.0592], ["Ga", 0.3331, 0.9994, 0.0594], ["Ga", 0.1663, 0.1664, 0.0584], ["Ga", 0.333, 0.4993, 0.0584], ["Ga", 0.4993, 0.8335, 0.0595], ["Ga", 0.4997, 0.3335, 0.0582], ["Ga", 0.6659, 0.6654, 0.0589], ["Ga", 0.834, 0.0004, 0.0587], ["Ga", 0.6674, 0.1658, 0.0586], ["Ga", 0.8328, 0.5, 0.0594], ["Ga", 0.0002, 0.8336, 0.0593], ["Ga", 0.9998, 0.3329, 0.0584], ["N", 0.0, 0.5, 0.0736], ["N", 0.1667, 0.8333, 0.0736], ["N", 0.0, 0.0, 0.0736], ["N", 0.1667, 0.3333, 0.0736], ["N", 0.3333, 0.6667, 0.0736], ["N", 0.3333, 0.1667, 0.0736], ["N", 0.5, 0.5, 0.0736], ["N", 0.6667, 0.8333, 0.0736], ["N", 0.5, 0.0, 0.0736], ["N", 0.6667, 0.3333, 0.0736], ["N", 0.8333, 0.6667, 0.0736], ["N", 0.8333, 0.1667, 0.0736], ["Ga", 0.0, 0.5, 0.1181], ["Ga", 0.1667, 0.8333, 0.1181], ["Ga", 0.0, 0.0, 0.1181], ["Ga", 0.1667, 0.3333, 0.1181], ["Ga", 0.3333, 0.6667, 0.1181], ["Ga", 0.3333, 0.1667, 0.1181], ["Ga", 0.5, 0.5, 0.1181], ["Ga", 0.6667, 0.8333, 0.1181], ["Ga", 0.5, 0.0, 0.1181], ["Ga", 0.6667, 0.3333, 0.1181], ["Ga", 0.8333, 0.6667, 0.1181], ["Ga", 0.8333, 0.1667, 0.1181], ["N", 0.1667, 0.6667, 0.1327], ["N", 0.3333, 1.0, 0.1327], ["N", 0.1667, 0.1667, 0.1327], ["N", 0.3333, 0.5, 0.1327], ["N", 0.5, 0.8333, 0.1327], ["N", 0.5, 0.3333, 0.1327], ["N", 0.6667, 0.6667, 0.1327], ["N", 0.8333, 1.0, 0.1327], ["N", 0.6667, 0.1667, 0.1327], ["N", 0.8333, 0.5, 0.1327], ["N", 0.0, 0.8333, 0.1327], ["N", 1.0, 0.3333, 0.1327], ["Ga", 0.1667, 0.6667, 0.1772], ["Ga", 0.3333, 1.0, 0.1772], ["Ga", 0.1667, 0.1667, 0.1772], ["Ga", 0.3333, 0.5, 0.1772], ["Ga", 0.5, 0.8333, 0.1772], ["Ga", 0.5, 0.3333, 0.1772], ["Ga", 0.6667, 0.6667, 0.1772], ["Ga", 0.8333, 1.0, 0.1772], ["Ga", 0.6667, 0.1667, 0.1772], ["Ga", 0.8333, 0.5, 0.1772], ["Ga", 0.0, 0.8333, 0.1772], ["Ga", 1.0, 0.3333, 0.1772], ["N", 0.0, 0.5, 0.1917], ["N", 0.1667, 0.8333, 0.1917], ["N", 0.0, 0.0, 0.1917], ["N", 0.1667, 0.3333, 0.1917], ["N", 0.3333, 0.6667, 0.1917], ["N", 0.3333, 0.1667, 0.1917], ["N", 0.5, 0.5, 0.1917], ["N", 0.6667, 0.8333, 0.1917], ["N", 0.5, 0.0, 0.1917], ["N", 0.6667, 0.3333, 0.1917], ["N", 0.8333, 0.6667, 0.1917], ["N", 0.8333, 0.1667, 0.1917], ["Ga", 0.0, 0.5, 0.2362], ["Ga", 0.1667, 0.8333, 0.2362], ["Ga", 0.0, 0.0, 0.2362], ["Ga", 0.1667, 0.3333, 0.2362], ["Ga", 0.3333, 0.6667, 0.2362], ["Ga", 0.3333, 0.1667, 0.2362], ["Ga", 0.5, 0.5, 0.2362], ["Ga", 0.6667, 0.8333, 0.2362], ["Ga", 0.5, 0.0, 0.2362], ["Ga", 0.6667, 0.3333, 0.2362], ["Ga", 0.8333, 0.6667, 0.2362], ["Ga", 0.8333, 0.1667, 0.2362], ["N", 0.1667, 0.6667, 0.2508], ["N", 0.3333, 1.0, 0.2508], ["N", 0.1667, 0.1667, 0.2508], ["N", 0.3333, 0.5, 0.2508], ["N", 0.5, 0.8333, 0.2508], ["N", 0.5, 0.3333, 0.2508], ["N", 0.6667, 0.6667, 0.2508], ["N", 0.8333, 1.0, 0.2508], ["N", 0.6667, 0.1667, 0.2508], ["N", 0.8333, 0.5, 0.2508], ["N", 0.0, 0.8333, 0.2508], ["N", 1.0, 0.3333, 0.2508], ["H", 0.3333, 1.0, 0.274], ["H", 0.1667, 0.1667, 0.274], ["H", 0.3333, 0.5, 0.274], ["H", 0.5, 0.8333, 0.274], ["H", 0.6667, 0.6667, 0.274], ["H", 0.6667, 0.1667, 0.274], ["H", 0.8333, 0.5, 0.274], ["H", 0.0, 0.8333, 0.274], ["H", 1.0, 0.3333, 0.274], ["Zr", 0.6181, 0.6129, 0.7821], ["O", 0.3944, 0.3164, 0.7249], ["Be", 0.8744, 0.04, 0.8576], ["O", 0.2274, 0.0324, 0.8131], ["O", 0.7443, 0.1733, 0.7269], ["Zr", 0.7141, 0.7007, 0.7067], ["O", 0.015, 0.1666, 0.7199], ["Zr", 0.033, 0.8887, 0.8303], ["O", 0.808, 0.6918, 0.7528], ["O", 0.1655, 0.8312, 0.9581], ["O", 0.9852, 0.9678, 0.9566], ["Zr", 0.9698, 0.9174, 0.7593], ["O", 0.9397, 0.5357, 0.813], ["O", 0.6465, 0.837, 0.9608], ["O", 0.3067, 0.1173, 0.9585], ["Be", 0.0065, 0.2871, 0.9396], ["O", 0.4018, 0.1039, 0.8637], ["O", 0.2815, 0.5273, 0.7403], ["O", 0.6537, 0.8195, 0.6799], ["O", 0.0919, 0.4277, 0.8562], ["O", 0.9984, 0.3894, 0.9154], ["O", 0.4795, 0.0951, 0.7405], ["Zr", 0.2923, 0.5629, 0.7883], ["O", 0.7251, 0.5152, 0.912], ["Be", 0.5691, 0.4456, 0.896], ["O", 0.2959, 0.5771, 0.9064], ["O", 0.474, 0.9118, 0.849], ["O", 0.0733, 0.627, 0.8925], ["Zr", 0.9096, 0.5779, 0.7678], ["O", 0.8163, 0.0363, 0.7656], ["Be", 0.1591, 0.8372, 0.7227], ["Zr", 0.5065, 0.9931, 0.8922], ["Zr", 0.8041, 0.3885, 0.9195], ["O", 0.5737, 0.0147, 0.678], ["O", 0.31, 0.1083, 0.6786], ["O", 0.171, 0.0649, 0.9013], ["Be", 0.592, 0.1621, 0.9457], ["O", 0.4792, 0.022, 0.9588], ["O", 0.5352, 0.528, 0.6784], ["Zr", 0.2572, 0.2305, 0.929], ["O", 0.6473, 0.1811, 0.9116], ["O", 0.0208, 0.0415, 0.8504], ["O", 0.3004, 0.8163, 0.8075], ["O", 0.8514, 0.132, 0.8316], ["Be", 0.1487, 0.9846, 0.6907], ["Zr", 0.0003, 0.2357, 0.7615], ["O", 0.7293, 0.7552, 0.9151], ["O", 0.4813, 0.5155, 0.9561], ["O", 0.1313, 0.8314, 0.6801], ["O", 0.5686, 0.9071, 0.73], ["O", 0.9869, 0.5147, 0.9589], ["O", 0.8432, 0.6611, 0.6798], ["O", 0.5866, 0.3841, 0.8641], ["O", 0.8651, 0.2077, 0.6771], ["O", 0.5864, 0.0464, 0.7933], ["Be", 0.0714, 0.1101, 0.8839], ["O", 0.7276, 0.8903, 0.85], ["O", 0.3398, 0.6185, 0.8337], ["O", 0.33, 0.6452, 0.6838], ["O", 0.3264, 0.3079, 0.8448], ["Zr", 0.7007, 0.718, 0.8679], ["O", 0.865, 0.1601, 0.9547], ["O", 0.5686, 0.8687, 0.9073], ["Be", 0.8143, 0.673, 0.9262], ["Zr", 0.282, 0.4541, 0.8695], ["Zr", 0.7482, 0.4841, 0.8368], ["Zr", 0.1569, 0.6218, 0.9324], ["Zr", 0.6555, 0.2527, 0.7771], ["O", 0.3235, 0.9409, 0.911], ["O", 0.1429, 0.8646, 0.8637], ["Be", 0.7085, 0.0312, 0.7409], ["O", 0.2919, 0.8239, 0.7288], ["Zr", 0.4698, 0.2064, 0.7073], ["O", 0.7072, 0.2846, 0.8226], ["O", 0.8562, 0.4068, 0.8703], ["O", 0.7735, 0.4079, 0.7406], ["O", 0.8619, 0.8699, 0.8006], ["O", 0.8782, 0.6994, 0.8571], ["O", 0.647, 0.2777, 0.6805], ["O", 0.337, 0.683, 0.9584], ["O", 0.1394, 0.6148, 0.7702], ["O", 0.9004, 0.0558, 0.8945], ["O", 0.6441, 0.6043, 0.8286], ["Be", 0.581, 0.8941, 0.6953], ["O", 0.1018, 0.1288, 0.7763], ["Be", 0.9597, 0.0298, 0.703], ["Zr", 0.9221, 0.3402, 0.8272], ["O", 0.1602, 0.278, 0.8933], ["Be", 0.0171, 0.4681, 0.8814], ["Be", 0.7102, 0.1657, 0.6901], ["O", 0.0253, 0.677, 0.7258], ["Be", 0.1722, 0.7539, 0.7868], ["O", 0.0526, 0.7954, 0.7843], ["Be", 0.0234, 0.7398, 0.884], ["Be", 0.4295, 0.2639, 0.8679], ["Be", 0.0106, 0.8211, 0.9466], ["Be", 0.0167, 0.2815, 0.6973], ["O", 0.1336, 0.37, 0.7966], ["O", 0.5531, 0.6035, 0.7349], ["O", 0.1302, 0.9595, 0.7276], ["O", 0.5545, 0.7541, 0.7905], ["Zr", 0.4964, 0.6723, 0.9299], ["O", 0.863, 0.6931, 0.9606], ["O", 0.0323, 0.0112, 0.6761], ["Zr", 0.1741, 0.6069, 0.7165], ["O", 0.4079, 0.456, 0.7864], ["Zr", 0.2916, 0.2447, 0.8016], ["Zr", 0.8201, 0.961, 0.934], ["Zr", 0.3718, 0.4689, 0.7076], ["Be", 0.3678, 0.77, 0.8338], ["Be", 0.4452, 0.9376, 0.7349], ["O", 0.1461, 0.3125, 0.9557], ["O", 0.9706, 0.774, 0.9132], ["Be", 0.989, 0.6723, 0.69], ["O", 0.8547, 0.8991, 0.7208], ["O", 0.4261, 0.3111, 0.9043], ["Zr", 0.4102, 0.0322, 0.8207], ["O", 0.6816, 0.3087, 0.9592], ["O", 0.0076, 0.3852, 0.7251], ["O", 0.4614, 0.2164, 0.7953], ["O", 0.8709, 0.3006, 0.7801], ["O", 0.029, 0.5565, 0.6789], ["Be", 0.2452, 0.9885, 0.8858], ["Zr", 0.7041, 0.9494, 0.8058], ["Be", 0.8484, 0.3333, 0.7285], ["O", 0.1748, 0.3562, 0.6811], ["O", 0.703, 0.4734, 0.7888], ["O", 0.5125, 0.5673, 0.8873], ["Be", 0.3151, 0.9753, 0.9468]]}, "structure_after_r2scan": {"lattice_angstrom": [[9.567, 5.524, 0.0], [-9.567, 5.524, 0.0], [0.0, 0.0, 43.977]], "sites_fractional": [["Ga", 0.0057, 0.5044, 0.6387], ["Ga", 0.1689, 0.833, 0.6389], ["Ga", 0.0028, 0.0005, 0.6358], ["Ga", 0.1708, 0.3367, 0.6393], ["Ga", 0.334, 0.6641, 0.6413], ["Ga", 0.331, 0.1603, 0.6371], ["Ga", 0.508, 0.5039, 0.637], ["Ga", 0.6672, 0.8333, 0.6377], ["Ga", 0.5107, 0.0015, 0.6377], ["Ga", 0.6687, 0.3288, 0.6389], ["Ga", 0.8371, 0.6668, 0.637], ["Ga", 0.8427, 0.1737, 0.6362], ["N", 0.1733, 0.6701, 0.6239], ["N", 0.339, 0.9973, 0.624], ["N", 0.1705, 0.1705, 0.6231], ["N", 0.3387, 0.5016, 0.6244], ["N", 0.4991, 0.8291, 0.624], ["N", 0.5012, 0.331, 0.6248], ["N", 0.6729, 0.6701, 0.6229], ["N", 0.8347, 0.0008, 0.6236], ["N", 0.6727, 0.1682, 0.6221], ["N", 0.8338, 0.4971, 0.6242], ["N", 0.0033, 0.8331, 0.6225], ["N", 0.0093, 0.3412, 0.6229], ["Ga", 0.1683, 0.6675, 0.5796], ["Ga", 0.3339, 0.9988, 0.5793], ["Ga", 0.1676, 0.1683, 0.5789], ["Ga", 0.3334, 0.5006, 0.5797], ["Ga", 0.4988, 0.832, 0.5795], ["Ga", 0.5003, 0.3329, 0.5795], ["Ga", 0.6678, 0.6675, 0.5787], ["Ga", 0.833, 0.9999, 0.5789], ["Ga", 0.6672, 0.1669, 0.5785], ["Ga", 0.8334, 0.499, 0.5794], ["Ga", 0.0006, 0.833, 0.5786], ["Ga", 0.0019, 0.3352, 0.5789], ["N", 0.0, 0.5, 0.5644], ["N", 0.1667, 0.8333, 0.5644], ["N", 0.0, 0.0, 0.5644], ["N", 0.1667, 0.3333, 0.5644], ["N", 0.3333, 0.6667, 0.5644], ["N", 0.3333, 0.1667, 0.5644], ["N", 0.5, 0.5, 0.5644], ["N", 0.6667, 0.8333, 0.5644], ["N", 0.5, 0.0, 0.5644], ["N", 0.6667, 0.3333, 0.5644], ["N", 0.8333, 0.6667, 0.5644], ["N", 0.8333, 0.1667, 0.5644], ["Ga", 0.0, 0.5, 0.5199], ["Ga", 0.1667, 0.8333, 0.5199], ["Ga", 0.0, 0.0, 0.5199], ["Ga", 0.1667, 0.3333, 0.5199], ["Ga", 0.3333, 0.6667, 0.5199], ["Ga", 0.3333, 0.1667, 0.5199], ["Ga", 0.5, 0.5, 0.5199], ["Ga", 0.6667, 0.8333, 0.5199], ["Ga", 0.5, 0.0, 0.5199], ["Ga", 0.6667, 0.3333, 0.5199], ["Ga", 0.8333, 0.6667, 0.5199], ["Ga", 0.8333, 0.1667, 0.5199], ["N", 0.1667, 0.6667, 0.5053], ["N", 0.3333, 1.0, 0.5053], ["N", 0.1667, 0.1667, 0.5053], ["N", 0.3333, 0.5, 0.5053], ["N", 0.5, 0.8333, 0.5053], ["N", 0.5, 0.3333, 0.5053], ["N", 0.6667, 0.6667, 0.5053], ["N", 0.8333, 1.0, 0.5053], ["N", 0.6667, 0.1667, 0.5053], ["N", 0.8333, 0.5, 0.5053], ["N", 0.0, 0.8333, 0.5053], ["N", 1.0, 0.3333, 0.5053], ["Ga", 0.1667, 0.6667, 0.4608], ["Ga", 0.3333, 1.0, 0.4608], ["Ga", 0.1667, 0.1667, 0.4608], ["Ga", 0.3333, 0.5, 0.4608], ["Ga", 0.5, 0.8333, 0.4608], ["Ga", 0.5, 0.3333, 0.4608], ["Ga", 0.6667, 0.6667, 0.4608], ["Ga", 0.8333, 1.0, 0.4608], ["Ga", 0.6667, 0.1667, 0.4608], ["Ga", 0.8333, 0.5, 0.4608], ["Ga", 0.0, 0.8333, 0.4608], ["Ga", 1.0, 0.3333, 0.4608], ["N", 0.0, 0.5, 0.4463], ["N", 0.1667, 0.8333, 0.4463], ["N", 0.0, 0.0, 0.4463], ["N", 0.1667, 0.3333, 0.4463], ["N", 0.3333, 0.6667, 0.4463], ["N", 0.3333, 0.1667, 0.4463], ["N", 0.5, 0.5, 0.4463], ["N", 0.6667, 0.8333, 0.4463], ["N", 0.5, 0.0, 0.4463], ["N", 0.6667, 0.3333, 0.4463], ["N", 0.8333, 0.6667, 0.4463], ["N", 0.8333, 0.1667, 0.4463], ["Ga", 0.0, 0.5, 0.4018], ["Ga", 0.1667, 0.8333, 0.4018], ["Ga", 0.0, 0.0, 0.4018], ["Ga", 0.1667, 0.3333, 0.4018], ["Ga", 0.3333, 0.6667, 0.4018], ["Ga", 0.3333, 0.1667, 0.4018], ["Ga", 0.5, 0.5, 0.4018], ["Ga", 0.6667, 0.8333, 0.4018], ["Ga", 0.5, 0.0, 0.4018], ["Ga", 0.6667, 0.3333, 0.4018], ["Ga", 0.8333, 0.6667, 0.4018], ["Ga", 0.8333, 0.1667, 0.4018], ["N", 0.1667, 0.6667, 0.3872], ["N", 0.3333, 1.0, 0.3872], ["N", 0.1667, 0.1667, 0.3872], ["N", 0.3333, 0.5, 0.3872], ["N", 0.5, 0.8333, 0.3872], ["N", 0.5, 0.3333, 0.3872], ["N", 0.6667, 0.6667, 0.3872], ["N", 0.8333, 1.0, 0.3872], ["N", 0.6667, 0.1667, 0.3872], ["N", 0.8333, 0.5, 0.3872], ["N", 0.0, 0.8333, 0.3872], ["N", 1.0, 0.3333, 0.3872], ["H", 0.3333, 1.0, 0.364], ["H", 0.1667, 0.1667, 0.364], ["H", 0.3333, 0.5, 0.364], ["H", 0.5, 0.8333, 0.364], ["H", 0.6667, 0.6667, 0.364], ["H", 0.6667, 0.1667, 0.364], ["H", 0.8333, 0.5, 0.364], ["H", 0.0, 0.8333, 0.364], ["H", 1.0, 0.3333, 0.364], ["Ga", 0.9979, 0.5057, 0.9999], ["Ga", 0.1622, 0.833, 0.0036], ["Ga", 0.9963, 0.997, 0.9991], ["Ga", 0.1585, 0.3329, 0.9978], ["Ga", 0.3277, 0.669, 0.9999], ["Ga", 0.329, 0.1621, 0.0002], ["Ga", 0.4931, 0.5012, 0.9979], ["Ga", 0.6601, 0.8299, 0.0015], ["Ga", 0.4941, 0.9979, 0.0009], ["Ga", 0.6665, 0.3322, 0.9991], ["Ga", 0.829, 0.6679, 0.0013], ["Ga", 0.8313, 0.1642, 0.9986], ["N", 0.164, 0.6675, 0.016], ["N", 0.3306, 1.0, 0.0163], ["N", 0.1626, 0.1673, 0.0132], ["N", 0.3249, 0.4986, 0.0135], ["N", 0.495, 0.8331, 0.0152], ["N", 0.4974, 0.3336, 0.0123], ["N", 0.6592, 0.6628, 0.0149], ["N", 0.8309, 0.9984, 0.0141], ["N", 0.6652, 0.164, 0.014], ["N", 0.8287, 0.4993, 0.0144], ["N", 0.9969, 0.8351, 0.0162], ["N", 0.9945, 0.3345, 0.0134], ["Ga", 0.1667, 0.6665, 0.0596], ["Ga", 0.3335, 0.0004, 0.0598], ["Ga", 0.1658, 0.1669, 0.0582], ["Ga", 0.3319, 0.4996, 0.0582], ["Ga", 0.499, 0.8333, 0.0592], ["Ga", 0.5, 0.334, 0.0579], ["Ga", 0.6654, 0.6657, 0.059], ["Ga", 0.8335, 0.0001, 0.0587], ["Ga", 0.667, 0.1663, 0.0586], ["Ga", 0.8328, 0.4998, 0.0588], ["Ga", 0.9995, 0.8341, 0.0597], ["Ga", 0.9995, 0.3335, 0.0582], ["N", 0.0, 0.5, 0.0736], ["N", 0.1667, 0.8333, 0.0736], ["N", 0.0, 0.0, 0.0736], ["N", 0.1667, 0.3333, 0.0736], ["N", 0.3333, 0.6667, 0.0736], ["N", 0.3333, 0.1667, 0.0736], ["N", 0.5, 0.5, 0.0736], ["N", 0.6667, 0.8333, 0.0736], ["N", 0.5, 0.0, 0.0736], ["N", 0.6667, 0.3333, 0.0736], ["N", 0.8333, 0.6667, 0.0736], ["N", 0.8333, 0.1667, 0.0736], ["Ga", 0.0, 0.5, 0.1181], ["Ga", 0.1667, 0.8333, 0.1181], ["Ga", 0.0, 0.0, 0.1181], ["Ga", 0.1667, 0.3333, 0.1181], ["Ga", 0.3333, 0.6667, 0.1181], ["Ga", 0.3333, 0.1667, 0.1181], ["Ga", 0.5, 0.5, 0.1181], ["Ga", 0.6667, 0.8333, 0.1181], ["Ga", 0.5, 0.0, 0.1181], ["Ga", 0.6667, 0.3333, 0.1181], ["Ga", 0.8333, 0.6667, 0.1181], ["Ga", 0.8333, 0.1667, 0.1181], ["N", 0.1667, 0.6667, 0.1327], ["N", 0.3333, 1.0, 0.1327], ["N", 0.1667, 0.1667, 0.1327], ["N", 0.3333, 0.5, 0.1327], ["N", 0.5, 0.8333, 0.1327], ["N", 0.5, 0.3333, 0.1327], ["N", 0.6667, 0.6667, 0.1327], ["N", 0.8333, 1.0, 0.1327], ["N", 0.6667, 0.1667, 0.1327], ["N", 0.8333, 0.5, 0.1327], ["N", 0.0, 0.8333, 0.1327], ["N", 1.0, 0.3333, 0.1327], ["Ga", 0.1667, 0.6667, 0.1772], ["Ga", 0.3333, 1.0, 0.1772], ["Ga", 0.1667, 0.1667, 0.1772], ["Ga", 0.3333, 0.5, 0.1772], ["Ga", 0.5, 0.8333, 0.1772], ["Ga", 0.5, 0.3333, 0.1772], ["Ga", 0.6667, 0.6667, 0.1772], ["Ga", 0.8333, 1.0, 0.1772], ["Ga", 0.6667, 0.1667, 0.1772], ["Ga", 0.8333, 0.5, 0.1772], ["Ga", 0.0, 0.8333, 0.1772], ["Ga", 1.0, 0.3333, 0.1772], ["N", 0.0, 0.5, 0.1917], ["N", 0.1667, 0.8333, 0.1917], ["N", 0.0, 0.0, 0.1917], ["N", 0.1667, 0.3333, 0.1917], ["N", 0.3333, 0.6667, 0.1917], ["N", 0.3333, 0.1667, 0.1917], ["N", 0.5, 0.5, 0.1917], ["N", 0.6667, 0.8333, 0.1917], ["N", 0.5, 0.0, 0.1917], ["N", 0.6667, 0.3333, 0.1917], ["N", 0.8333, 0.6667, 0.1917], ["N", 0.8333, 0.1667, 0.1917], ["Ga", 0.0, 0.5, 0.2362], ["Ga", 0.1667, 0.8333, 0.2362], ["Ga", 0.0, 0.0, 0.2362], ["Ga", 0.1667, 0.3333, 0.2362], ["Ga", 0.3333, 0.6667, 0.2362], ["Ga", 0.3333, 0.1667, 0.2362], ["Ga", 0.5, 0.5, 0.2362], ["Ga", 0.6667, 0.8333, 0.2362], ["Ga", 0.5, 0.0, 0.2362], ["Ga", 0.6667, 0.3333, 0.2362], ["Ga", 0.8333, 0.6667, 0.2362], ["Ga", 0.8333, 0.1667, 0.2362], ["N", 0.1667, 0.6667, 0.2508], ["N", 0.3333, 1.0, 0.2508], ["N", 0.1667, 0.1667, 0.2508], ["N", 0.3333, 0.5, 0.2508], ["N", 0.5, 0.8333, 0.2508], ["N", 0.5, 0.3333, 0.2508], ["N", 0.6667, 0.6667, 0.2508], ["N", 0.8333, 1.0, 0.2508], ["N", 0.6667, 0.1667, 0.2508], ["N", 0.8333, 0.5, 0.2508], ["N", 0.0, 0.8333, 0.2508], ["N", 1.0, 0.3333, 0.2508], ["H", 0.3333, 1.0, 0.274], ["H", 0.1667, 0.1667, 0.274], ["H", 0.3333, 0.5, 0.274], ["H", 0.5, 0.8333, 0.274], ["H", 0.6667, 0.6667, 0.274], ["H", 0.6667, 0.1667, 0.274], ["H", 0.8333, 0.5, 0.274], ["H", 0.0, 0.8333, 0.274], ["H", 1.0, 0.3333, 0.274], ["Zr", 0.6233, 0.6231, 0.7824], ["O", 0.3912, 0.3196, 0.7251], ["Be", 0.857, 0.0385, 0.8572], ["O", 0.2138, 0.0372, 0.8155], ["O", 0.7377, 0.1712, 0.7263], ["Zr", 0.71, 0.699, 0.7068], ["O", 0.0082, 0.1666, 0.7208], ["Zr", 0.0175, 0.8847, 0.8303], ["O", 0.8028, 0.6854, 0.7513], ["O", 0.1625, 0.8492, 0.9613], ["O", 0.986, 0.976, 0.9558], ["Zr", 0.9636, 0.9117, 0.7589], ["O", 0.9243, 0.5357, 0.8135], ["O", 0.6421, 0.8297, 0.96], ["O", 0.3069, 0.1259, 0.9583], ["Be", 0.9822, 0.2869, 0.94], ["O", 0.3845, 0.1004, 0.8664], ["O", 0.2742, 0.5256, 0.7402], ["O", 0.6491, 0.8187, 0.6802], ["O", 0.0697, 0.4119, 0.8569], ["O", 0.9427, 0.3627, 0.915], ["O", 0.4736, 0.0973, 0.7405], ["Zr", 0.2986, 0.5646, 0.7877], ["O", 0.7097, 0.5194, 0.9154], ["Be", 0.5544, 0.4534, 0.8989], ["O", 0.2841, 0.5897, 0.9051], ["O", 0.4509, 0.903, 0.8501], ["O", 0.0643, 0.6164, 0.8885], ["Zr", 0.9015, 0.5697, 0.7675], ["O", 0.802, 0.0379, 0.7667], ["Be", 0.1543, 0.8366, 0.7219], ["Zr", 0.4823, 0.972, 0.8932], ["Zr", 0.7605, 0.3686, 0.9119], ["O", 0.569, 0.0133, 0.6782], ["O", 0.3072, 0.1115, 0.679], ["O", 0.1514, 0.0592, 0.9013], ["Be", 0.5844, 0.155, 0.9459], ["O", 0.4694, 0.0182, 0.9592], ["O", 0.5339, 0.5259, 0.6789], ["Zr", 0.2357, 0.2244, 0.9294], ["O", 0.615, 0.1612, 0.9105], ["O", 0.0017, 0.0358, 0.8502], ["O", 0.2856, 0.8228, 0.808], ["O", 0.8359, 0.1294, 0.8307], ["Be", 0.1451, 0.9865, 0.6909], ["Zr", 0.9906, 0.2329, 0.7625], ["O", 0.7665, 0.7764, 0.9117], ["O", 0.4673, 0.5193, 0.9571], ["O", 0.1293, 0.8331, 0.6805], ["O", 0.5606, 0.9064, 0.7302], ["O", 0.0222, 0.5428, 0.9592], ["O", 0.8418, 0.6631, 0.6797], ["O", 0.5847, 0.3817, 0.869], ["O", 0.8616, 0.2081, 0.6772], ["O", 0.571, 0.0446, 0.7945], ["Be", 0.0548, 0.1105, 0.8835], ["O", 0.7108, 0.8896, 0.8496], ["O", 0.3155, 0.6147, 0.8338], ["O", 0.3274, 0.6457, 0.6841], ["O", 0.3218, 0.3133, 0.8459], ["Zr", 0.6881, 0.7198, 0.8689], ["O", 0.8511, 0.1523, 0.956], ["O", 0.5678, 0.8653, 0.9076], ["Be", 0.8181, 0.6738, 0.9271], ["Zr", 0.2643, 0.4578, 0.8706], ["Zr", 0.7323, 0.4834, 0.8364], ["Zr", 0.1503, 0.6781, 0.9303], ["Zr", 0.637, 0.2494, 0.7774], ["O", 0.297, 0.9186, 0.9126], ["O", 0.1282, 0.8615, 0.8635], ["Be", 0.7005, 0.0309, 0.7407], ["O", 0.2857, 0.8231, 0.7293], ["Zr", 0.4683, 0.2116, 0.7072], ["O", 0.6891, 0.2817, 0.8228], ["O", 0.8407, 0.4055, 0.8679], ["O", 0.7588, 0.4016, 0.7408], ["O", 0.831, 0.8461, 0.799], ["O", 0.8668, 0.6966, 0.8588], ["O", 0.6437, 0.2774, 0.6803], ["O", 0.3282, 0.6969, 0.958], ["O", 0.1313, 0.6118, 0.7713], ["O", 0.8872, 0.0628, 0.8939], ["O", 0.6317, 0.6001, 0.8298], ["Be", 0.5733, 0.8913, 0.6954], ["O", 0.079, 0.1127, 0.7777], ["Be", 0.9534, 0.0304, 0.7035], ["Zr", 0.9038, 0.3376, 0.8276], ["O", 0.1467, 0.2778, 0.8935], ["Be", 0.9978, 0.4555, 0.883], ["Be", 0.7054, 0.1645, 0.6897], ["O", 0.0204, 0.6762, 0.7259], ["Be", 0.1611, 0.7514, 0.7867], ["O", 0.0417, 0.793, 0.7848], ["Be", 0.0108, 0.7271, 0.8823], ["Be", 0.4201, 0.2659, 0.8704], ["Be", 0.0073, 0.8319, 0.9486], ["Be", 0.0102, 0.2817, 0.698], ["O", 0.142, 0.3614, 0.7954], ["O", 0.549, 0.6086, 0.7354], ["O", 0.1246, 0.9581, 0.7277], ["O", 0.5319, 0.7463, 0.7911], ["Zr", 0.47, 0.6696, 0.9317], ["O", 0.8584, 0.7075, 0.9617], ["O", 0.0275, 0.0119, 0.6767], ["Zr", 0.1675, 0.6054, 0.7167], ["O", 0.4098, 0.4597, 0.7872], ["Zr", 0.2755, 0.2488, 0.8031], ["Zr", 0.8113, 0.9615, 0.9331], ["Zr", 0.3684, 0.472, 0.7077], ["Be", 0.3432, 0.7659, 0.8336], ["Be", 0.4381, 0.9386, 0.7351], ["O", 0.1284, 0.3087, 0.9551], ["O", 0.9903, 0.7531, 0.9171], ["Be", 0.9857, 0.6726, 0.69], ["O", 0.8479, 0.8993, 0.7213], ["O", 0.4098, 0.3153, 0.906], ["Zr", 0.3942, 0.0337, 0.8222], ["O", 0.6781, 0.3033, 0.9577], ["O", 0.9984, 0.3852, 0.7256], ["O", 0.4466, 0.2144, 0.7957], ["O", 0.865, 0.3072, 0.7802], ["O", 0.0266, 0.5579, 0.6789], ["Be", 0.2281, 0.9851, 0.8858], ["Zr", 0.6862, 0.9456, 0.8055], ["Be", 0.838, 0.33, 0.729], ["O", 0.1696, 0.3562, 0.6817], ["O", 0.6915, 0.4737, 0.7885], ["O", 0.5065, 0.5733, 0.89], ["Be", 0.3093, 0.9832, 0.9486]]}, "definitions": "The barrier for holes is the channel's valence edge less the insulator's, and that for electrons is the insulator's conduction edge less the channel's. By our own rule, the glass's valence edge passes over one filled level for every 20 anions, which in oxides usually puts it 0.2 to 0.7 eV under the highest, and with nitrogen can put it further. Its conduction edge passes over up to as many empty levels that are spread over fewer than ten atoms.", "run_times": ["r²SCAN and HSE06 on the channel's crystal (4 atoms): 11 s on 16 vCPUs (Intel Xeon).", "melt, quench and vibrations of the glass with PET-MAD, 6 runs (115 atoms): 1,049 to 3,280 s each on 4 vCPUs (AMD EPYC, Intel Xeon).", "r²SCAN relaxation of the glass in the DFT code, 6 runs (115 atoms): 118 to 645 s each on 16 vCPUs (AMD EPYC, Intel Xeon).", "levels of the glass in the DFT code, once with HSE06 and twice with dielectric-dependent PBE0, 6 runs (115 atoms): 189 to 731 s each on 16 vCPUs (AMD EPYC, Intel Xeon).", "melt and quench of the insulator on the channel with PET-MAD, 10 runs (297 atoms): 646 to 1,842 s each on 16 vCPUs (AMD EPYC, Intel Xeon).", "r²SCAN relaxation of the stack in the DFT code, 10 runs (387 atoms): 262 to 684 s each on 16 vCPUs (AMD EPYC, Intel Xeon)."]}